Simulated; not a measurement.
{"formula": "YRhGaAl4", "space_group": "P4/mmm", "property": "electric field gradients and quadrupole couplings", "method": {"name": "r²SCAN", "program": "dft", "known_error": "In our tests on 74 crystals, 83 quadrupole couplings of various elements lay typically 10% from the measured ones, and within 25% four times in five, though small ones can be far off."}, "notes": ["The gradients are for atoms at rest. Vzz is the tensor's principal value of largest size. A coupling is the size of eQVzz/h, for the isotope's tabulated quadrupole moment Q (Stone, IAEA, INDC(NDS)-0833, 2021)."], "caution": "Some of these results are doubtful; see the notes after them.", "values": {"sites": {"Y": {"Vzz_1e21_V_per_m2": -0.75, "asymmetry": 0.0}, "Rh": {"Vzz_1e21_V_per_m2": null}, "Ga": {"Vzz_1e21_V_per_m2": 4.5, "asymmetry": 0.0, "isotope": "69Ga", "quadrupole_coupling_size_MHz": 18.6, "highest_NQR_line_MHz": 9.31}, "Al": {"Vzz_1e21_V_per_m2": 4.4, "asymmetry": 0.63, "Vzz_axis": "at right angles to c", "isotope": "27Al", "quadrupole_coupling_size_MHz": 15.6, "highest_NQR_line_MHz": 4.39}}}, "structure": {"cell": {"a": 4.257, "c": 6.908}, "sites": [["Y", "1a", 0, 0, 0], ["Rh", "1b", 0, 0, 0.5], ["Ga", "1c", 0.5, 0.5, 0], ["Al", "4i", 0, 0.5, 0.3064]], "relaxed_in": "r²SCAN", "starting_structure": "a calculated one from the Open Quantum Materials Database"}, "ground_state": {"method": "r²SCAN", "program": "dft", "energy_above_hull_meV_per_atom": 43, "magnetic_order": "none"}, "notes_on_the_results": {"notes": ["In 10²¹ V/m², Vzz comes out as +0.27 (asymmetry 0.00) at Rh. That isn't given as a value, since it changes much with the k-points.", "By Löwdin's projections, Al's p orbital along the axis of Vzz holds 0.52 electrons, and the two across it 0.76 each on average. These counts move charge from anions to cations, so they compare only between sites with like neighbours, and to about 0.03 electron. In our tests such counts followed large changes of a gradient, but not always those of about 10%.", "At Y and Ga, a coarser mesh of k-points may change the gradient by up to a quarter, or by 0.04 × 10²¹ V/m² where it is small."]}, "run_times": {"this_property": ["r²SCAN single point with electric field gradients (7 atoms, 3,150 k-points): 7 s on 16 vCPUs (AMD EPYC).", "r²SCAN single point with electric field gradients (7 atoms, 1,452 k-points): 16 s on 4 vCPUs (AMD EPYC).", "r²SCAN single point (7 atoms, 640 k-points): 13 s on 4 vCPUs (AMD EPYC).", "Together these used 3.8 vCPU-minutes."]}}